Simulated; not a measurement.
{"defect": "Pt in place of Si", "passivant": "H", "place": "3.1 Å into the Si from interface 1, the upper (001) face of Si under HfO₂", "stack": "HfO₂ on Si(001)", "series": ["H beside an impurity on one Si site of Si (at Si85) in a stack of HfO₂ on Si(001), by the impurity"], "model": "The clean cell has 237 atoms and is 10.9 × 10.9 Å in the plane. It repeats 17 Å of Si and 14 Å of amorphous HfO₂, with no vacuum. The cell is a periodic stack of 17 Å of Si(001), at its own r²SCAN lattice in the plane, and 14 Å of amorphous HfO₂, of about 10.0 g/cm³. The channel's two faces have 24 Si–O and 4 Si–H bonds, and 2 Si–Si between their own atoms. The film has just enough oxygen to close every shell. The learned potentials NEP89 and PET-MAD melted the film and cooled it over about 160 ps, with restraints that kept the faces' chosen bonds, the layers and a small dipole, and kept it from crystallising. It was chosen from several such quenches for a clean gap and a weak field in the channel, in r²SCAN. r²SCAN made and undid 24 defects in it, to let it settle, and relaxed its atoms and its period. A real interface has many local structures, and this is only one model.", "method": "Plane-wave PAW DFT in our DFT code, with waves that fade out about a cutoff of 510 eV and end at 561, the one k-point (¼, ¼, ¼) and 0.01 eV of Gaussian smearing. The meta-GGA r²SCAN and the screened hybrid HSE06 each relaxed all the atoms, at a fixed lattice. The learned potential PET-MAD, which knows no charge, relaxed 50 starts of the bare defect and 72 with the passivant, and proposed their forms. Rough neutral single points, and then the relaxed states' orbitals, suggested which charges could be stable with the Fermi level between about -0.2 and 1.4 eV on HSE06's scale below. No charge past ±4 was tried, nor past ±2 in a cell that differs from the clean one only by an O atom or an added H. r²SCAN relaxed the likeliest forms, and any that were built by rule, with the charge +2, +1, 0, −1, −2, −3 or −4 when bare and +3, +2, +1, 0, −1, −2 or −3 with the passivant. In each charge that the bare defect or the passivated one held, it also relaxed any new form among the lowest two that another learned potential found from those forms and 32 or more distortions. For the bare and the passivated defect that search had two rounds, whose starts and forms are counted together, repeats included. The second had more and other distortions, and handed up to twice as many forms to r²SCAN. In the end each charge's Gaussian was moved across the layers from the defect's centre, by its fitted dipole over that charge and by 4 Å at most. The dipole was fitted again there, and that correction is the one used unless it gave a lower energy. The forms were then ranked again. HSE06 relaxed the lowest of them, and further starts. Each charge's lowest state was then solved again with a free spin and a search for lower electronic states. A charge counts only if it stays at the defect, and its periodic images are removed by this study's own solution of Komsa and Pasquarello's model for layered dielectrics. The single points are only of the charges that HSE06 holds. So small a cell can't show a shallow level. A layer's band edges are calculated apart, in the same functional on a k-mesh, and lined up by the potential at its inner atoms. They are the bulk material's, and lack a thin layer's confinement, though a monolayer's are those of the lone sheet. A crystal's have r²SCAN's shift from spin–orbit coupling, which nothing else has, and a glass's lie in the tails of its bands. No energy has vibrations or temperature.", "known_errors": "Against 10 measured activation energies of H₂'s reaction with dangling bonds and of the H's loss, with zero-point terms, HSE06 was 0.35 eV off on average (16% of their size). That missed our marks, but beat predicting no change between like cases. The others' mean misses were: HISS 0.36 eV (17%), r²SCAN 0.39 eV (18%). At the Si and Ge of a channel, its barriers counted from H₂ in the gas were on average 0.33 eV too low (21%), and its energies to free an H atom 0.48 eV too high (18%). Some of the measured barriers count from H₂ dissolved in the oxide, which could move that first error by 0.1 eV (6%) either way. Those are all in Si, SiGe, SiC or SiO₂, and no other material's, passivant's or step's energy was checked. r²SCAN's anharmonic X–H stretches were on average 2.6% from 12 measured ones, some of them on free surfaces. That failed our check, as it did no better between like cases than predicting no change. Against 10 measured levels of dangling bonds at Si and SiC under SiO₂, HSE06 was 0.58 eV off on average (28% of the gap). That failed our check, as it did no better between like cases than predicting no change. On Si its +1/0 levels were on average 0.31 eV too low (28%), and its 0/−1 levels 0.13 eV too high (12%). On SiC those of a C adatom over a second-layer C, which may not be the measured centre, were 2.01 eV too high (62%). Against 46 measured levels of main-group defects in bulk crystals, placed in the middle of such stacks' channels, HSE06 gave a value for 43, and was 0.13 eV off on average (7% of the gap). That missed our marks, but beat predicting no change between like cases. Against 24 measured levels of transition metals placed likewise, HSE06 was 0.18 eV off on average (13% of the gap). That passed our check. Against 9 measured levels in insulators, which are less surely assigned, HSE06 gave a value for 7, and was 0.54 eV off on average (8% of the insulator's calculated gap), mostly too low. That missed our marks, but beat predicting no change between like cases. Against 36 measured valence offsets at insulators, HSE06 was 0.73 eV off on average (36% of their size), mostly too low. That missed our marks, but beat predicting no change between like cases. HSE06's isotropic hyperfine couplings were a median of 22% from 9 measured ones. That missed our marks, but beat predicting no change between like cases. This stack's HSE06 barrier for holes from Si into amorphous HfO₂, as a mean over its interfaces, is 0.20 eV (8%) under the median of 6 laboratories' measurements, which span 0.6 eV. This stack's HSE06 barrier for electrons from the valence edge of Si into amorphous HfO₂, as a mean over its interfaces, is 0.07 eV (2%) under one laboratory's measurement. A 4×4 k-mesh moved r²SCAN's formation energies of seven defects by up to 0.03 eV (about 1%) in a stack on Si that is 12 Å wide, and a Si vacancy's by 0.18 eV (about 5%) in one of 11 Å. The search for forms had one round unless the method says two, and it can miss a lower one, above all in a glass. After one round, a harder search put some charge over 0.1 eV lower in r²SCAN in 18 of 70 random defects, by 0.55 eV on average (19% of those formation energies) and up to 1.3. After two, a third round did so in 8 of 50 others, by 0.47 eV on average (23% of those formation energies) and up to 1.0. A state with fewer than two unpaired electrons had our DFT code's light search for lower electronic states, and its standard one lowered none of 180 such states. In 139 defects, VASP's r²SCAN levels on the same structures differed by 0.02 eV on average (0.8% of the first layer's HSE06 gap). In 73 cases drawn at random, a wider search from another seed found a passivated form over 0.1 eV lower in r²SCAN for 21, by up to 3.44 eV (74% of its binding energy). In 69 cases, VASP's r²SCAN binding energy on the same structures differed by 0.03 eV on average (0.5%).", "notes": ["In HSE06's charge +1 and 0 the passivant isn't bonded to Pt238, as it is in the rest. A level between the two sorts moves the passivant, which may have a barrier.", "The lone interstitial: In HSE06's charge +1 it brings the new bonds Si36–H238 and Si43–H238. In HSE06's charge −1 it brings the new bond Si55–H238.", "At a level outside the gap of Si, one of the two charges would in time give its carrier to those bands. It stays at the defect here, since this thin cell's gap is wider or its own atoms hold it.", "With the passivant: In charge +1 and 0 the atoms ended in different forms in HSE06 and r²SCAN, so part of their difference is one of structure.", "With the passivant: In charge +1 it lies 0.7 Å into the Si from interface 1, the upper (001) face of Si under HfO₂.", "With the passivant: In charge 0 it lies 0.6 Å into the Si from interface 1, the upper (001) face of Si under HfO₂."], "conventions": "Edges, levels and orbitals count from each functional's own valence edge of Si, where that layer comes nearest to the bare defect, though a lone interstitial inside that layer counts from the edge at its own place. A built-in field makes that edge vary with depth, which moves any energy that changes the charge. A binding energy is what it takes to remove the passivant, and a reaction energy is negative where passivation gives energy off. An energy at an edge or at mid-gap has the Fermi level there in Si, and each defect in its lowest held charge. Atoms keep their numbers in the clean stack, added ones follow those, and z runs across the layers. Each near atom is at its periodic image nearest the defect, so a bond may cross the cell's edge. An IAO charge is an atom's charge in our DFT code's intrinsic atomic orbitals.", "band_edges_eV": {"HSE06": {"Si": {"valence": 0.0, "conduction": 1.13}, "amorphous HfO₂": {"valence": -2.21, "conduction": 3.35}}, "HISS": {"Si": {"valence": 0.0, "conduction": 1.41}, "amorphous HfO₂": {"valence": -2.53, "conduction": 3.82}}, "TASK": {"Si": {"valence": 0.0, "conduction": 1.0}, "amorphous HfO₂": {"valence": -1.94, "conduction": 3.38}}, "r²SCAN": {"Si": {"valence": 0.0, "conduction": 0.76}, "amorphous HfO₂": {"valence": -1.69, "conduction": 2.75}}, "G₀W₀ from HSE06, in the bulk crystal, on HSE06's scale, with no like correction to the defect's levels": {"known_error": "G₀W₀'s edges aren't shown to be better than the hybrids'. It has no vertex terms or vibrations, its gap of Si is 1.41 eV, or 26% over the 1.12 measured at room temperature, and a start from r²SCAN made seven crystals' gaps 6 to 15% narrower.", "Si": {"valence": -0.55, "conduction": 0.86}}}, "binding_energy_eV": {"against a free H atom": {"with both in charge +1": {"HSE06": 3.45, "HISS": 3.59}, "with both in charge 0": {"HSE06": 2.88, "HISS": 2.99, "r²SCAN": 2.33}, "with both in charge −1": {"HSE06": 2.58, "HISS": 2.61, "r²SCAN": 2.55}, "with both in charge −2": {"HSE06": 2.27, "HISS": 2.36, "r²SCAN": 2.25}, "at the valence edge": {"HSE06": 3.42, "HISS": 3.59}, "at mid-gap": {"HSE06": 2.88, "HISS": 2.99, "r²SCAN": 2.46}, "at the conduction edge": {"HSE06": 2.58, "HISS": 2.61, "r²SCAN": 2.55}}, "against interstitial H, as found at one place 7.9 Å into the Si": {"at the valence edge, where HSE06 gives that the charge +1": {"HSE06": 1.99}, "at mid-gap, where HSE06 gives that the charge +1": {"HSE06": 2.01}, "at the conduction edge, where HSE06 gives that the charge −1": {"HSE06": 1.63, "r²SCAN": 1.65}}}, "reaction_energy_at_mid-gap_eV": {"exchanging atoms with H₂ molecules": {"HSE06": -0.62, "HISS": -0.73}}, "effect on the gap of Si": {"bare, it has a deep level in the gap; with the passivant, it has a deep level in the gap": ["HSE06", "HISS", "TASK", "r²SCAN"]}, "lowest_held_charges_as_the_Fermi_level_rises_through_that_gap": {"bare": {"HISS": ["+1", "0", "−1"], "TASK": ["0", "−1"], "r²SCAN": ["0", "−1"]}, "passivated": {"HSE06": ["+1", "0", "−1"], "HISS": ["+1", "0", "−1"], "TASK": ["+1", "0", "−1"]}}, "charge_transition_levels_eV": {"bare": {"+2/+1": {"HSE06": -0.26, "HISS": -0.23, "TASK": -0.35, "r²SCAN": -0.33}, "+1/0": {"HSE06": -0.03, "HISS": 0.1, "TASK": -0.14}, "0/−1": {"HSE06": 0.7, "HISS": 0.89, "TASK": 0.6, "r²SCAN": 0.47}, "−1/−2": {"r²SCAN": 0.95}}, "passivated": {"+1/0": {"HSE06": 0.54, "HISS": 0.7, "TASK": 0.43}, "0/−1": {"HSE06": 1.0, "HISS": 1.27, "TASK": 0.75, "r²SCAN": 0.25}}}, "agreement_of_the_functionals": {"spread_of_the_binding_energy_at_mid-gap": "0.53 eV, or 18% of HSE06's binding energy", "all_give_the_reaction_with_the_elements_one_sign": true}, "bare_at_mid-gap_in_HSE06": [{"charge": "0", "net_spin_moment_mu_B": 0, "atoms": [{"atom": "Pt238", "bonds_angstrom": {"Si74": 2.333, "Si93": 2.34, "Si77": 2.344, "Si90": 2.39}, "bond_angles_degrees": [96.4, 101.6, 102.8, 104.3, 122.9, 125.2], "iao_charge": 0.28}], "new_bonds_angstrom": {"Si74–Pt238": 2.33, "Si77–Pt238": 2.34, "Si90–Pt238": 2.39, "Si93–Pt238": 2.34}, "largest_move_of_a_host_atom_angstrom": {"within 5 Å": 0.25, "beyond": 0.16}, "localised_orbitals": [{"eV": 0.85, "spin": "both", "filling": 0.0, "share_on_the_near_atoms": 0.71, "largest_shares": {"Pt238": 0.21, "Si93": 0.16, "Si77": 0.07, "Si69": 0.05}}], "included_correction_for_periodic_images_eV": 0.0}], "passivated_in_HSE06": [{"charge": "+1", "net_spin_moment_mu_B": 0, "atoms": [{"atom": "Pt238", "bonds_angstrom": {"Si74": 2.335, "Si93": 2.342, "Si77": 2.349, "Si90": 2.394}, "bond_angles_degrees": [95.9, 101.1, 103.1, 105.3, 122.3, 125.5], "iao_charge": 0.27}, {"atom": "H239", "bonds_angstrom": {"O177": 0.961}, "iao_charge": 0.38}, {"atom": "Hf166", "bonds_angstrom": {"O139": 2.059, "O219": 2.06, "O132": 2.073, "O226": 2.1, "O178": 2.135, "O229": 2.14}, "iao_charge": 1.55, "iao_charge_in_the_clean_stack": 1.59}, {"atom": "O177", "bonds_angstrom": {"H239": 0.961, "Hf138": 2.134, "Hf163": 2.181}, "bond_angles_degrees": [110.2, 124.2, 125.5], "iao_charge": -0.75, "iao_charge_in_the_clean_stack": -0.79}], "new_bonds_angstrom": {"Si74–Pt238": 2.33, "Si77–Pt238": 2.35, "Si90–Pt238": 2.39, "Si93–Pt238": 2.34, "O177–H239": 0.96}, "broken_bonds_angstrom": {"Hf166–O177": 3.1}, "largest_move_of_a_host_atom_angstrom": {"within 5 Å": 0.49, "beyond": 0.22}, "localised_orbitals": [{"eV": 0.85, "spin": "both", "filling": 0.0, "share_on_the_near_atoms": 0.55, "largest_shares": {"Pt238": 0.21, "Si93": 0.16, "Si77": 0.07, "Si69": 0.04}}], "included_correction_for_periodic_images_eV": 0.0}, {"charge": "0", "net_spin_moment_mu_B": 1, "atoms": [{"atom": "Pt238", "bonds_angstrom": {"Si74": 2.319, "Si77": 2.335, "Si93": 2.363, "Si90": 2.381}, "bond_angles_degrees": [94.0, 104.6, 105.3, 109.5, 119.4, 122.9], "iao_charge": 0.24}, {"atom": "H239", "bonds_angstrom": {"O177": 0.962}, "iao_charge": 0.38}, {"atom": "Hf166", "bonds_angstrom": {"O139": 2.055, "O219": 2.063, "O132": 2.073, "O226": 2.099, "O178": 2.142, "O229": 2.143}, "iao_charge": 1.55, "iao_charge_in_the_clean_stack": 1.59}, {"atom": "O177", "bonds_angstrom": {"H239": 0.962, "Hf138": 2.135, "Hf163": 2.181}, "bond_angles_degrees": [110.6, 123.2, 125.4], "iao_charge": -0.75, "iao_charge_in_the_clean_stack": -0.79}], "new_bonds_angstrom": {"Si74–Pt238": 2.32, "Si77–Pt238": 2.33, "Si90–Pt238": 2.38, "Si93–Pt238": 2.36, "O177–H239": 0.96}, "broken_bonds_angstrom": {"Hf166–O177": 3.08}, "largest_move_of_a_host_atom_angstrom": {"within 5 Å": 0.47, "beyond": 0.2}, "hirshfeld_spins": {"Pt238": 0.25, "Si93": 0.18, "Si77": 0.06, "Si103": 0.05}, "hyperfine_couplings_MHz": [{"atom": "Pt238", "isotope": "Pt-195", "isotropic": -237.1, "principal_values": [-499.7, -386.4, 174.8]}, {"atom": "Si93", "isotope": "Si-29", "isotropic": -167.1, "principal_values": [-211.6, -145.7, -143.9]}, {"atom": "Si103", "isotope": "Si-29", "isotropic": -52.0, "principal_values": [-57.2, -50.4, -48.4]}, {"atom": "Si69", "isotope": "Si-29", "isotropic": -39.5, "principal_values": [-48.6, -35.8, -34.1]}], "localised_orbitals": [{"eV": 0.54, "spin": "up", "filling": 1.0, "share_on_the_near_atoms": 0.55, "largest_shares": {"Pt238": 0.2, "Si93": 0.18, "Si77": 0.06, "Si69": 0.04}}, {"eV": 1.33, "spin": "down", "filling": 0.0, "share_on_the_near_atoms": 0.54, "largest_shares": {"Pt238": 0.21, "Si93": 0.15, "Si77": 0.07, "Si69": 0.04}}], "near_atoms_angstrom": {"Si102": [1.85, -0.33, 0.08], "Si93": [0.7, 1.38, -1.08], "O107": [0.86, -1.51, 0.77], "Si90": [-1.85, -1.39, -0.89], "O105": [-1.75, 1.45, 1.01], "H239": [0.63, 0.04, 2.42], "Pt238": [-0.63, -0.04, -2.42], "H113": [2.52, 0.25], "O177": [0.18, 0.62, 3.05], "O114": [-0.04, 3.23, 1.93], "O226": [-1.64, 3.45], "Hf138": [-1.87, 0.49, 3.61], "Si77": [0.71, -1.07, -4.03], "O139": [2.32, -1.74, 3.28], "Si74": [-1.65, 1.37, -3.94], "Hf163": [1.07, 2.45, 3.84], "Hf166": [0.59, -2.16, 4.31], "O199": [2.69, 1.17, 3.99], "O219": [-0.76, 5.53], "O132": [-0.38, -3.99, 4.15], "O229": [-0.52, -2.29, 6.14], "O178": [1.76, -3.62, 5.35]}}, {"charge": "−1", "net_spin_moment_mu_B": 0, "atoms": [{"atom": "Pt238", "bonds_angstrom": {"H239": 1.606, "Si74": 2.339, "Si77": 2.348, "Si90": 2.398, "Si93": 2.405}, "iao_charge": 0.37}, {"atom": "H239", "bonds_angstrom": {"Pt238": 1.606}, "iao_charge": -0.16}], "new_bonds_angstrom": {"Si74–Pt238": 2.34, "Si77–Pt238": 2.35, "Si90–Pt238": 2.4, "Si93–Pt238": 2.41}, "largest_move_of_a_host_atom_angstrom": {"within 5 Å": 0.19, "beyond": 0.19}, "localised_orbitals": [{"eV": 1.57, "spin": "both", "filling": 0.0, "share_on_the_near_atoms": 0.66, "largest_shares": {"Pt238": 0.18, "Si74": 0.11, "Si77": 0.1, "Si86": 0.05}}], "included_correction_for_periodic_images_eV": 0.07}, {"charge": "−2", "net_spin_moment_mu_B": 1, "atoms": [{"atom": "Pt238", "bonds_angstrom": {"H239": 1.604, "Si74": 2.333, "Si77": 2.347, "Si90": 2.38, "Si93": 2.393}, "iao_charge": 0.36}, {"atom": "H239", "bonds_angstrom": {"Pt238": 1.604}, "iao_charge": -0.16}], "new_bonds_angstrom": {"Si74–Pt238": 2.33, "Si77–Pt238": 2.35, "Si90–Pt238": 2.38, "Si93–Pt238": 2.39, "Pt238–H239": 1.6}, "largest_move_of_a_host_atom_angstrom": {"within 5 Å": 0.19, "beyond": 0.2}, "hirshfeld_spins": {"Pt238": 0.22, "Si77": 0.12, "Si74": 0.11, "Si86": 0.05}, "hyperfine_couplings_MHz": [{"atom": "Pt238", "isotope": "Pt-195", "isotropic": -161.8, "principal_values": [-424.8, -294.1, 233.3]}, {"atom": "Si77", "isotope": "Si-29", "isotropic": -133.8, "principal_values": [-162.9, -119.7, -118.8]}, {"atom": "Si74", "isotope": "Si-29", "isotropic": -91.1, "principal_values": [-122.1, -76.1, -75.1]}, {"atom": "Si75", "isotope": "Si-29", "isotropic": -45.1, "principal_values": [-60.1, -37.9, -37.3]}], "localised_orbitals": [{"eV": 0.57, "spin": "up", "filling": 1.0, "share_on_the_near_atoms": 0.65, "largest_shares": {"Pt238": 0.18, "Si90": 0.16, "Si74": 0.07, "Si77": 0.07}}, {"eV": 0.67, "spin": "down", "filling": 1.0, "share_on_the_near_atoms": 0.67, "largest_shares": {"Pt238": 0.18, "Si90": 0.17, "Si74": 0.07, "Si77": 0.06}}, {"eV": 1.35, "spin": "up", "filling": 1.0, "share_on_the_near_atoms": 0.69, "largest_shares": {"Pt238": 0.18, "Si77": 0.11, "Si74": 0.1, "Si86": 0.05}}], "included_correction_for_periodic_images_eV": 0.24}], "higher_forms_with_the_passivant": {"charge +1": {"HSE06": [{"eV_higher": 0.69, "net_spin_moment_mu_B": 0, "new_bonds_angstrom": {"Si74–Pt238": 2.36, "Si77–Pt238": 2.34, "Si90–Pt238": 2.41, "Si93–Pt238": 2.36, "Si101–O139": 1.67, "O107–Hf146": 2.11, "O128–Hf156": 2.3, "Hf135–O150": 2.32, "O139–H239": 0.97, "O178–Hf185": 2.13, "O178–Hf236": 1.99, "Hf223–O237": 2.49}, "broken_bonds_angstrom": {"Si101–O107": 5.86, "O128–Hf215": 3.08, "Hf135–O178": 4.55, "Hf135–O237": 3.29, "O139–Hf185": 4.53, "O139–Hf236": 3.52, "Hf142–O172": 2.95, "Hf142–O178": 4.04, "Hf156–O218": 3.0, "Hf156–O234": 3.65, "Hf171–O200": 3.11, "O178–Hf205": 4.21}}], "r²SCAN": [{"eV_higher": 0.2, "net_spin_moment_mu_B": 0, "new_bonds_angstrom": {"Si74–Pt238": 2.34, "Si77–Pt238": 2.35, "Si90–Pt238": 2.39, "Si93–Pt238": 2.33, "O139–H239": 0.98}}, {"eV_higher": 0.31, "net_spin_moment_mu_B": 0, "new_bonds_angstrom": {"Si74–Pt238": 2.38, "Si77–Pt238": 2.39, "Si90–Pt238": 2.4, "Si93–Pt238": 2.39}}, {"eV_higher": 0.36, "net_spin_moment_mu_B": 0, "new_bonds_angstrom": {"Si74–Pt238": 2.39, "Si90–Pt238": 2.38, "Si93–Pt238": 2.41, "Pt238–H239": 1.62}}, {"eV_higher": 1.16, "net_spin_moment_mu_B": 0, "new_bonds_angstrom": {"Si70–H239": 1.57, "Si74–Pt238": 2.35, "Si77–Pt238": 2.28, "Si77–H239": 1.66, "Si90–Pt238": 2.34, "Si93–Pt238": 2.34}, "broken_bonds_angstrom": {"Si70–Si77": 3.16}}, {"eV_higher": 1.31, "net_spin_moment_mu_B": 0, "new_bonds_angstrom": {"Si74–Pt238": 2.34, "Si77–Pt238": 2.35, "Si90–Pt238": 2.38, "Si93–Pt238": 2.34, "O105–H239": 0.98}, "broken_bonds_angstrom": {"O105–Hf138": 3.11, "Hf166–O177": 2.89}}]}, "charge 0": {"HSE06": [{"eV_higher": 0.6, "net_spin_moment_mu_B": 1, "new_bonds_angstrom": {"Si74–Pt238": 2.36, "Si77–Pt238": 2.37, "Si90–Pt238": 2.41, "Si93–Pt238": 2.4}}], "r²SCAN": [{"eV_higher": 0.04, "net_spin_moment_mu_B": 1, "new_bonds_angstrom": {"Si74–Pt238": 2.37, "Si77–Pt238": 2.37, "Si90–Pt238": 2.4, "Si93–Pt238": 2.4}}, {"eV_higher": 0.34, "net_spin_moment_mu_B": 1, "new_bonds_angstrom": {"Si74–Pt238": 2.32, "Si77–Pt238": 2.34, "Si90–Pt238": 2.38, "Si93–Pt238": 2.36, "O139–H239": 0.98}}, {"eV_higher": 1.0, "net_spin_moment_mu_B": 1, "new_bonds_angstrom": {"Si74–Pt238": 2.32, "Si77–Pt238": 2.32, "Si79–H239": 1.6, "Si88–H239": 1.64, "Si90–Pt238": 2.37, "Si93–Pt238": 2.37}, "broken_bonds_angstrom": {"Si79–Si88": 3.23}}, {"eV_higher": 1.17, "net_spin_moment_mu_B": 1, "new_bonds_angstrom": {"Si71–H239": 1.6, "Si74–Pt238": 2.31, "Si77–Pt238": 2.33, "Si79–H239": 1.59, "Si90–Pt238": 2.37, "Si93–Pt238": 2.37}, "broken_bonds_angstrom": {"Si71–Si79": 3.16}}, {"eV_higher": 1.36, "net_spin_moment_mu_B": 1, "new_bonds_angstrom": {"Si74–Pt238": 2.32, "Si77–Pt238": 2.34, "Si90–Pt238": 2.37, "Si93–Pt238": 2.35, "O105–H239": 0.98}}]}, "charge −1": {"HSE06": [{"eV_higher": 0.03, "net_spin_moment_mu_B": 0, "new_bonds_angstrom": {"Si74–Pt238": 2.34, "Si77–Pt238": 2.35, "Si90–Pt238": 2.41, "Si93–Pt238": 2.39, "Pt238–H239": 1.6}}, {"eV_higher": 0.24, "net_spin_moment_mu_B": 0, "new_bonds_angstrom": {"Si74–Pt238": 2.3, "Si77–Pt238": 2.31, "Si90–Pt238": 2.37, "Si93–Pt238": 2.34, "O177–H239": 0.96}, "broken_bonds_angstrom": {"Hf166–O177": 3.06}}], "r²SCAN": [{"eV_higher": 0.29, "net_spin_moment_mu_B": 0, "new_bonds_angstrom": {"Si74–Pt238": 2.3, "Si77–Pt238": 2.32, "Si90–Pt238": 2.36, "Si93–Pt238": 2.35, "O177–H239": 0.97}, "broken_bonds_angstrom": {"Hf166–O177": 3.04}}, {"eV_higher": 0.51, "net_spin_moment_mu_B": 0, "new_bonds_angstrom": {"Si74–Pt238": 2.43, "Si77–Pt238": 2.4, "Si90–Pt238": 2.43, "Si93–H113": 1.67, "Si93–Pt238": 2.37, "Si102–Pt238": 2.37}}, {"eV_higher": 0.54, "net_spin_moment_mu_B": 2, "new_bonds_angstrom": {"Si74–Pt238": 2.36, "Si77–Pt238": 2.36, "Si90–Pt238": 2.4, "Si93–Pt238": 2.39, "Pt238–H239": 1.6}}, {"eV_higher": 1.2, "net_spin_moment_mu_B": 0, "new_bonds_angstrom": {"Si74–Pt238": 2.31, "Si77–Pt238": 2.23, "Si77–H239": 1.68, "Si90–Pt238": 2.36, "Si93–Pt238": 2.34}, "broken_bonds_angstrom": {"Si70–Si77": 3.04}}, {"eV_higher": 1.37, "net_spin_moment_mu_B": 0, "new_bonds_angstrom": {"Si74–Pt238": 2.31, "Si77–Pt238": 2.32, "Si90–Pt238": 2.36, "Si93–Pt238": 2.34, "O107–H239": 1.02}}]}, "charge −2": {"r²SCAN": [{"eV_higher": 0.05, "net_spin_moment_mu_B": 1, "new_bonds_angstrom": {"Si74–Pt238": 2.35, "Si77–Pt238": 2.34, "Si90–Pt238": 2.4, "Si93–Pt238": 2.38, "Pt238–H239": 1.6}}]}}, "charges_tried_and_not_held_with_the_passivant": {"r²SCAN": {"−3": "an electron lay in the stack's own empty states, wholly or in part"}}, "run_times": ["r²SCAN relaxation in our DFT code, 27 runs (237 to 238 atoms): 115 to 728 s each on 16 vCPUs (AMD EPYC, Intel Xeon).", "search of the defect's forms with the learned potential PET-MAD, 6 runs (237 to 238 atoms): 219 to 474 s each on 16 vCPUs (AMD EPYC, Intel Xeon).", "r²SCAN single point with a search for lower states in our DFT code, 4 runs (237 to 238 atoms): 243 to 1,078 s each on 16 vCPUs (AMD EPYC, Intel Xeon).", "r²SCAN rough single points on the proposed forms in our DFT code, 17 runs (237 to 238 atoms): 67 to 271 s each on 16 vCPUs (AMD EPYC, AMD EPYC 9755, Intel Xeon, Intel Xeon 6975P-C).", "r²SCAN relaxation in our DFT code, 118 runs (237 to 238 atoms): 14 to 38 s each on one H100.", "relaxations with a learned potential, and not DFT, 25 runs (237 to 238 atoms): 4 to 13 s each on one shared H100.", "r²SCAN single point with a search for lower states in our DFT code, 12 runs (237 to 238 atoms): 17 to 34 s each on one H100.", "HSE06 relaxation in our DFT code (237 atoms): 712 s on 16 vCPUs (AMD EPYC).", "HSE06 single point with a search for lower states in our DFT code (237 atoms): 1,194 s on 32 vCPUs (AMD EPYC).", "HSE06 relaxation in our DFT code, 20 runs (237 to 238 atoms): 23 to 53 s each on one H100.", "HSE06 single point with a search for lower states in our DFT code, 10 runs (237 to 238 atoms): 59 to 68 s each on one H100.", "HISS single point with a search for lower states in our DFT code, 9 runs (237 to 238 atoms): 72 to 113 s each on one H100.", "HISS single point with a search for lower states in our DFT code (237 atoms): 1,365 s on 32 vCPUs (AMD EPYC).", "TASK single point with a search for lower states in our DFT code, 9 runs (237 to 238 atoms): 17 to 30 s each on one H100.", "TASK single point with a search for lower states in our DFT code (237 atoms): 240 s on 16 vCPUs (AMD EPYC).", "HSE06 relaxation in our DFT code, 6 runs (238 atoms): 20 to 39 s each on one H200.", "HSE06 single point with a search for lower states in our DFT code, 3 runs (238 atoms): 57 to 67 s each on one H200."]}